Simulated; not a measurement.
{"formula": "CaGa2As2", "space_group": "R-3m", "property": "electric field gradients and quadrupole couplings", "method": {"name": "r²SCAN", "program": "dft", "known_error": "In our tests on 74 crystals, 83 quadrupole couplings of various elements lay typically 10% from the measured ones, and within 25% four times in five, though small ones can be far off."}, "notes": ["The gradients are for atoms at rest. Vzz is the tensor's principal value of largest size. A coupling is the size of eQVzz/h, for the isotope's tabulated quadrupole moment Q (Stone, IAEA, INDC(NDS)-0833, 2021)."], "caution": "The crystal's structure or ground state is in some doubt; see the notes after the results.", "structure": {"cell": {"a": 3.988, "c": 24.962}, "sites": [["Ca", "3a", 0, 0, 0], ["Ga", "6c", 0, 0, 0.4513], ["As", "6c", 0, 0, 0.2563]], "relaxed_in": "r²SCAN", "starting_structure": "a calculated one from the Materials Project"}, "values": {"sites": {"Ca": {"Vzz_1e21_V_per_m2": 0.4, "asymmetry": 0.0, "isotope": "43Ca", "quadrupole_coupling_size_MHz": 0.394, "highest_NQR_line_MHz": 0.084}, "Ga": {"Vzz_1e21_V_per_m2": -6.58, "asymmetry": 0.0, "isotope": "69Ga", "quadrupole_coupling_size_MHz": 27.2, "highest_NQR_line_MHz": 13.6}, "As": {"Vzz_1e21_V_per_m2": -8.01, "asymmetry": 0.0, "Vzz_axis": "along c", "isotope": "75As", "quadrupole_coupling_size_MHz": 60.3, "highest_NQR_line_MHz": 30.1}}}, "ground_state": {"method": "r²SCAN", "program": "dft", "energy_above_hull_meV_per_atom": 0, "magnetic_order": "none"}, "notes_on_the_results": {"notes": ["By Löwdin's projections, As's p orbital along the axis of Vzz holds 1.41 electrons, and the two across it 1.23 each on average. These counts move charge from anions to cations, so they compare only between sites with like neighbours, and to about 0.03 electron. So small an imbalance says little about the gradient.", "The remaining notes are on the crystal's structure and ground state.", "In r²SCAN, a gap as narrow as this crystal's is often half the real one, or less."]}, "run_times": {"this_property": ["r²SCAN single point with electric field gradients (5 atoms, 392 k-points): 3 s on 4 vCPUs (AMD EPYC).", "r²SCAN single point (5 atoms, 392 k-points): 7 s on 4 vCPUs (AMD EPYC).", "Together these used 40 vCPU-seconds."]}}